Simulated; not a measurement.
{"series": "HfO2 with 4 X on cation sites and 2 anion vacancies, in a cell of 32 formula units, with the dopants filling adjacent cation planes in turn, normal to the polar phase's a axis, stress-free", "what_changes": "the element X", "about": "These values are gathered from the members' own records, and the series may have further members that aren't given here. A pair of members is compared in the methods that have both. The methods disagree on it if two put it in opposite orders, each by more than any stated margin, and it's otherwise too close to tell if one is within that margin. Signs are counted likewise. A percentage is null where the mean size is within the margin. Agreement between methods doesn't show that they're right.", "quantities": [{"quantity": "the monoclinic (P2₁/c) phase's energy over the polar phase's, in meV per formula unit", "methods_and_checks": ["DFT, from structures that the learned potential PET-MAD proposed. Each semilocal functional has its own relaxations, and any other method is a single point on those of r²SCAN+rVV10. The nearest checks against measurements follow, for r²SCAN+rVV10. The tetragonal phase's energy over the monoclinic's at 0 K, against the heats of that change in hot HfO2 and ZrO2: 28% too high on 2 values (mark 30%); the change is 98% off. This missed our marks. Whether the dopants with which one lab found a high remanent polarisation (Y, La, Sr, Ba, Nd, Sm and Er) favour polar over monoclinic HfO2, at 6.25%, more than those with a low one (Al, Ga, In, Mg, Co and Ni): 42 of 42 pairs go the right way. This met our marks. The order within either group wasn't tested. Which way HfO2's phases move with more Y, Sr, Ba, Mg or Ce, against experiment: 5 of 6 go the right way. This met our marks. The wrong one is Mg's."], "members": [{"member": "Al", "r²SCAN": -69.5, "PBEsol": -72.9, "LDA": -68.8, "HSE06": -74.8}, {"member": "Y", "r²SCAN": -38.0, "PBEsol": -38.6, "LDA": -26.4, "HSE06": -47.5}, {"member": "La", "r²SCAN": -36.1, "PBEsol": -32.8, "LDA": -22.3, "HSE06": -41.4}]}, {"quantity": "the tetragonal (P4₂/nmc) phase's energy over the polar phase's, in meV per formula unit", "methods_and_checks": ["DFT, from structures that the learned potential PET-MAD proposed. Each semilocal functional has its own relaxations, and any other method is a single point on those of r²SCAN+rVV10. The nearest checks against measurements follow, for r²SCAN+rVV10. The tetragonal phase's energy over the monoclinic's at 0 K, against the heats of that change in hot HfO2 and ZrO2: 28% too high on 2 values (mark 30%); the change is 98% off. This missed our marks. Whether the dopants with which one lab found a high remanent polarisation (Y, La, Sr, Ba, Nd, Sm and Er) favour polar over monoclinic HfO2, at 6.25%, more than those with a low one (Al, Ga, In, Mg, Co and Ni): 42 of 42 pairs go the right way. This met our marks. The order within either group wasn't tested. Which way HfO2's phases move with more Y, Sr, Ba, Mg or Ce, against experiment: 5 of 6 go the right way. This met our marks. The wrong one is Mg's."], "members": [{"member": "Al", "note": "Its own record lists a doubt. The cell that is listed as tetragonal is so only on average. It has distorted with the cell's own period, and only 57% of the Hf and Zr that could have eight bonds keep them. An undistorted tetragonal phase would lie higher.", "r²SCAN": 14.9, "PBEsol": 7.2, "LDA": -0.8, "HSE06": 13.9}, {"member": "Y", "note": "Its own record lists a doubt. The cell that is listed as tetragonal is so only on average. It has distorted with the cell's own period, and only 43% of the Hf and Zr that could have eight bonds keep them. An undistorted tetragonal phase would lie higher.", "r²SCAN": -15.8, "PBEsol": -19.3, "LDA": -29.0, "HSE06": -19.0}, {"member": "La", "note": "Its own record lists a doubt. The cell that is listed as tetragonal is so only on average. It has distorted with the cell's own period, and only 43% of the Hf and Zr that could have eight bonds keep them. An undistorted tetragonal phase would lie higher. In r²SCAN, the tetragonal phase distorted past our own limits for counting it as that phase.", "PBEsol": -33.4, "LDA": -41.3, "HSE06": -34.1}]}, {"quantity": "the polar phase's gap, in eV", "methods_and_checks": ["DFT, from structures that the learned potential PET-MAD proposed. Each semilocal functional has its own relaxations, and any other method is a single point on those of r²SCAN+rVV10. The gap counts a defect's level. The nearest checks against measurements follow. The HSE06 gap, against a film of Hf0.5Zr0.5O2: 6% too high on 1 value (mark 10%). This met our marks."], "members": [{"member": "Al", "r²SCAN+rVV10": 4.64, "r²SCAN": 4.7, "PBEsol": 4.13, "LDA": 4.09, "HSE06": 5.84}, {"member": "Y", "r²SCAN+rVV10": 4.42, "r²SCAN": 4.47, "PBEsol": 3.9, "LDA": 3.89, "HSE06": 5.53}, {"member": "La", "r²SCAN+rVV10": 4.19, "r²SCAN": 4.23, "PBEsol": 3.76, "LDA": 3.73, "HSE06": 5.34}], "agreement": {"margin": 0.03, "all methods": {"on_each_member's_sign": {"agree": 3, "disagree": 0}, "on_each_pair's_order": {"agree": 3, "disagree": 0}}, "r²SCAN against r²SCAN+rVV10": {"on_each_member's_sign": {"agree": 3, "disagree": 0}, "on_each_pair's_order": {"agree": 3, "disagree": 0}, "mean_difference": 0.05, "mean_absolute_difference_as_percent_of_the_mean_size": 1.1, "mean_absolute_difference_in_changes_between_members_as_percent_of_their_mean_size": 4.4}, "PBEsol against r²SCAN+rVV10": {"on_each_member's_sign": {"agree": 3, "disagree": 0}, "on_each_pair's_order": {"agree": 3, "disagree": 0}, "mean_difference": -0.487, "mean_absolute_difference_as_percent_of_the_mean_size": 11.0, "mean_absolute_difference_in_changes_between_members_as_percent_of_their_mean_size": 20.0}, "LDA against r²SCAN+rVV10": {"on_each_member's_sign": {"agree": 3, "disagree": 0}, "on_each_pair's_order": {"agree": 3, "disagree": 0}, "mean_difference": -0.513, "mean_absolute_difference_as_percent_of_the_mean_size": 11.6, "mean_absolute_difference_in_changes_between_members_as_percent_of_their_mean_size": 20.0}, "HSE06 against r²SCAN+rVV10": {"on_each_member's_sign": {"agree": 3, "disagree": 0}, "on_each_pair's_order": {"agree": 3, "disagree": 0}, "mean_difference": 1.15, "mean_absolute_difference_as_percent_of_the_mean_size": 26.1, "mean_absolute_difference_in_changes_between_members_as_percent_of_their_mean_size": 20.0}}}, {"quantity": "the barrier to uniform reversal across the cation planes, in meV per formula unit", "methods_and_checks": ["DFT, from structures that the learned potential PET-MAD proposed. Each semilocal functional has its own relaxations, and any other method is a single point on those of r²SCAN+rVV10. A barrier is its top over the starting state, so it leaves out the larger climb from any lower structure on the way. Barriers have no measured values. The nearest checks against measurements follow, for r²SCAN+rVV10. The steepest slope of a uniform reversal's energy against its polarisation, on the route where it's least, against the coercive fields along c of (111) HfO2 films with Ce, Y or Zr: 7.7 times as large on 5 values (mark 50%). This missed our marks. Films switch by nuclei and moving walls."], "members": [{"member": "Al", "r²SCAN+rVV10": 187.5, "r²SCAN": 204.7, "PBEsol": 183.5, "LDA": 176.5, "HSE06": 220.0}, {"member": "Y", "note": "Its own record lists a doubt. In r²SCAN the band across the cation planes settled on another way than in r²SCAN+rVV10, so its top (178.0 meV per formula unit) isn't counted as this route's barrier. In PBEsol the band across the cation planes settled on another way than in r²SCAN+rVV10, so its top (165.8 meV per formula unit) isn't counted as this route's barrier.", "r²SCAN+rVV10": 172.4, "LDA": 169.2, "HSE06": 189.4}, {"member": "La", "note": "Its own record lists a doubt. On the route across the cation planes, in r²SCAN+rVV10, r²SCAN, PBEsol and LDA, an atom ends on another site than its own, as when it fills a vacancy. That hop is part of the route's energies and of the charge that it moves.", "r²SCAN+rVV10": 173.8, "r²SCAN": 180.7, "PBEsol": 171.9, "LDA": 171.6, "HSE06": 196.0}], "agreement": {"margin": 2.0, "all methods": {"on_each_member's_sign": {"agree": 3, "disagree": 0}, "on_each_pair's_order": {"agree": 2, "disagree": 0, "too_close_to_tell": 1}}, "LDA against r²SCAN+rVV10": {"on_each_member's_sign": {"agree": 3, "disagree": 0}, "on_each_pair's_order": {"agree": 2, "disagree": 0, "too_close_to_tell": 1}, "mean_difference": -5.47, "mean_absolute_difference_as_percent_of_the_mean_size": 3.1, "mean_absolute_difference_in_changes_between_members_as_percent_of_their_mean_size": 58.3}, "HSE06 against r²SCAN+rVV10": {"on_each_member's_sign": {"agree": 3, "disagree": 0}, "on_each_pair's_order": {"agree": 2, "disagree": 0, "too_close_to_tell": 1}, "mean_difference": 23.9, "mean_absolute_difference_as_percent_of_the_mean_size": 13.4, "mean_absolute_difference_in_changes_between_members_as_percent_of_their_mean_size": 102.6}, "r²SCAN against r²SCAN+rVV10": {"on_each_member's_sign": {"agree": 2, "disagree": 0}, "on_each_pair's_order": {"agree": 1, "disagree": 0}, "mean_difference": 12.0, "mean_absolute_difference_as_percent_of_the_mean_size": 6.7, "mean_absolute_difference_in_changes_between_members_as_percent_of_their_mean_size": 75.2}, "PBEsol against r²SCAN+rVV10": {"on_each_member's_sign": {"agree": 2, "disagree": 0}, "on_each_pair's_order": {"agree": 1, "disagree": 0}, "mean_difference": -2.95, "mean_absolute_difference_as_percent_of_the_mean_size": 1.6, "mean_absolute_difference_in_changes_between_members_as_percent_of_their_mean_size": 15.3}}}, {"quantity": "the barrier on the lowest free path found, in meV per formula unit", "methods_and_checks": ["DFT, from structures that the learned potential PET-MAD proposed. Each semilocal functional has its own relaxations, and any other method is a single point on those of r²SCAN+rVV10. A barrier is its top over the starting state, so it leaves out the larger climb from any lower structure on the way. On a free path the rows of atoms needn't reverse in step, so its barrier depends on the cell's size. The main method is r²SCAN+rVV10. The other methods have only the saddle that is highest in the main one. Barriers have no measured values. The nearest checks against measurements follow, for r²SCAN+rVV10. The steepest slope of a uniform reversal's energy against its polarisation, on the route where it's least, against the coercive fields along c of (111) HfO2 films with Ce, Y or Zr: 7.7 times as large on 5 values (mark 50%). This missed our marks. Films switch by nuclei and moving walls."], "members": [{"member": "Al", "note": "Its own record lists a doubt. The structure found as the free path's top lies no higher than an end of its path in r²SCAN (18.7 meV per formula unit) and HSE06 (14.2 meV per formula unit), so it's no top there, and isn't given as a barrier.", "r²SCAN+rVV10": 22.2, "PBEsol": 21.3, "LDA": 27.5}, {"member": "Y", "note": "Not every route had a reversed state to search towards.", "r²SCAN+rVV10": 46.8, "r²SCAN": 43.9, "PBEsol": 44.2, "LDA": 47.0, "HSE06": 42.4}, {"member": "La", "note": "Not every route had a reversed state to search towards.", "r²SCAN+rVV10": 57.5, "r²SCAN": 52.0, "PBEsol": 52.7, "LDA": 58.0, "HSE06": 49.8}], "agreement": {"margin": 2.0, "all methods": {"on_each_member's_sign": {"agree": 3, "disagree": 0}, "on_each_pair's_order": {"agree": 3, "disagree": 0}}, "PBEsol against r²SCAN+rVV10": {"on_each_member's_sign": {"agree": 3, "disagree": 0}, "on_each_pair's_order": {"agree": 3, "disagree": 0}, "mean_difference": -2.77, "mean_absolute_difference_as_percent_of_the_mean_size": 6.6, "mean_absolute_difference_in_changes_between_members_as_percent_of_their_mean_size": 11.0}, "LDA against r²SCAN+rVV10": {"on_each_member's_sign": {"agree": 3, "disagree": 0}, "on_each_pair's_order": {"agree": 3, "disagree": 0}, "mean_difference": 2.0, "mean_absolute_difference_as_percent_of_the_mean_size": 4.7, "mean_absolute_difference_in_changes_between_members_as_percent_of_their_mean_size": 14.4}, "r²SCAN against r²SCAN+rVV10": {"on_each_member's_sign": {"agree": 2, "disagree": 0}, "on_each_pair's_order": {"agree": 1, "disagree": 0}, "mean_difference": -4.2, "mean_absolute_difference_as_percent_of_the_mean_size": 8.1, "mean_absolute_difference_in_changes_between_members_as_percent_of_their_mean_size": 24.3}, "HSE06 against r²SCAN+rVV10": {"on_each_member's_sign": {"agree": 2, "disagree": 0}, "on_each_pair's_order": {"agree": 1, "disagree": 0}, "mean_difference": -6.05, "mean_absolute_difference_as_percent_of_the_mean_size": 11.6, "mean_absolute_difference_in_changes_between_members_as_percent_of_their_mean_size": 30.8}}}, {"quantity": "the polarisation that reverses across the cation planes, in μC/cm²", "methods_and_checks": ["DFT, from structures that the learned potential PET-MAD proposed. Each semilocal functional has its own relaxations, and any other method is a single point on those of r²SCAN+rVV10. The nearest checks against measurements follow, for r²SCAN+rVV10. The polarisation by the tetragonal route, against spontaneous ones inferred from Y-doped HfO2 films: 12% off on 3 values (mark 20%). This met our marks. That polarisation, against √3 times the remanent one of (111) HfO2 films with Ce, Y or Zr: 2.1 times as large on 5 values (mark 20%); the changes are 46% off; 2 of 2 go the right way. This missed our marks. A remanent value counts only the part of a film that is polar and switches."], "members": [{"member": "Al", "r²SCAN+rVV10": 82.7, "r²SCAN": 84.4, "PBEsol": 82.1, "LDA": 81.5}, {"member": "Y", "r²SCAN+rVV10": 68.1, "r²SCAN": 68.7, "PBEsol": 67.8, "LDA": 68.5}, {"member": "La", "note": "Its own record lists a doubt. On the route across the cation planes, in r²SCAN+rVV10, r²SCAN, PBEsol and LDA, an atom ends on another site than its own, as when it fills a vacancy. That hop is part of the route's energies and of the charge that it moves.", "r²SCAN+rVV10": 62.1, "r²SCAN": 62.6, "PBEsol": 62.1, "LDA": 62.9}], "agreement": {"margin": 0.3, "all methods": {"on_each_member's_sign": {"agree": 3, "disagree": 0}, "on_each_pair's_order": {"agree": 3, "disagree": 0}}, "r²SCAN against r²SCAN+rVV10": {"on_each_member's_sign": {"agree": 3, "disagree": 0}, "on_each_pair's_order": {"agree": 3, "disagree": 0}, "mean_difference": 0.933, "mean_absolute_difference_as_percent_of_the_mean_size": 1.3, "mean_absolute_difference_in_changes_between_members_as_percent_of_their_mean_size": 5.8}, "PBEsol against r²SCAN+rVV10": {"on_each_member's_sign": {"agree": 3, "disagree": 0}, "on_each_pair's_order": {"agree": 3, "disagree": 0}, "mean_difference": -0.3, "mean_absolute_difference_as_percent_of_the_mean_size": 0.4, "mean_absolute_difference_in_changes_between_members_as_percent_of_their_mean_size": 2.9}, "LDA against r²SCAN+rVV10": {"on_each_member's_sign": {"agree": 3, "disagree": 0}, "on_each_pair's_order": {"agree": 3, "disagree": 0}, "mean_difference": 0.0, "mean_absolute_difference_as_percent_of_the_mean_size": 1.1, "mean_absolute_difference_in_changes_between_members_as_percent_of_their_mean_size": 9.7}}}]}